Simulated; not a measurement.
{"material": "amorphous SiO₂/largely crystalline HfO₂ with an oxide layer of 75% Ba and 25% Tb", "family": "dipole layers between amorphous silica and largely crystalline hafnia", "design": {"dopant": "Tb", "codopant": "Ba", "share": 75}, "added_cations_1e14_per_cm2": {"Ba": 5.44, "Tb": 1.81}, "method": "Learned potentials made this structure. NEP89 quenched the two films, and PET-MAD relaxed them, and then, with every mass set to 25 u, melted the middle of the stack at 5000 K, held it at 3200 K for 4.5 ps, cooled it to 1400 K in 9 ps and then to 100 K, and relaxed it. r²SCAN in our DFT code at 500 eV (PAW, Γ point, dipole correction) then relaxed it for up to 12 steps, towards 0.12 eV/Å. Atoms tagged 0 stayed where the potentials put them, and those tagged 2 moved as one body. The undoped stacks' and crystalline oxides' values were calculated beforehand in our DFT code, with the same PAW files. A threshold shift is the vacuum step of a blank, which is the same stack with a layer of HfO₂, less this stack's. The learned potential is poor for open 4f shells, so it melted Y in place of Tb, and only the DFT relaxation tells the two apart. There Tb is trivalent, with its 4f electrons held in the core, so their levels are left out of the gap.", "check_against_measurements": "This method missed its check: for six elements, differences between mean shifts were 0.32 V off, where 0.25 was allowed and predicting no change gives 0.44. That supports a large change's direction, and not its size. The other quantities are unchecked. No measured shift was compared for Ba. No measured shift was compared for Tb.", "limits": "There is no silicon channel, gate metal or fixed charge, and the layer was put at the interface by hand. The potentials have no explicit long-range electrostatics. PET-MAD's energies favour large dipoles more than r²SCAN's do, so it probably exaggerates differences between layers. The slab's free faces can set its gap. The melt's height is fixed by an assumed volume for each oxide, which the added thickness mostly repeats.", "note": "This is one small glass. Its step scatters from glass to glass by 0.6 to 1.2 V, depending on the layer, so only the mean of many is a prediction. A state's shares are as our DFT code divides it among the atoms, and another division would give other shares.", "caution": "Some of these results are doubtful; see the notes after them.", "zero_of_the_shifts": "The blank only adds HfO₂ to HfO₂, which should shift nothing, yet its vacuum step lies 0.26 ± 0.05 V from that of the stack with no layer, for an unknown cause. So the zero of these shifts is unsure by about that much, and those from the blank were mostly more negative than the measured ones.", "threshold_shift_of_all_cells_V": {"mean": -1.059, "standard_error": 0.084, "cells": 127, "mean_from_the_stack_with_no_layer": -0.798}, "r2SCAN": {"vacuum_step_hafnia_less_silica_eV": -1.189, "slab_gap_eV": 3.684, "highest_filled_state_shares": {"O": 0.91, "Si": 0.01, "Hf": 0.0, "Ba": 0.06, "Tb": 0.02}, "lowest_empty_state_shares": {"O": 0.58, "Si": 0.13, "Hf": 0.13, "Ba": 0.08, "Tb": 0.08}, "threshold_shift_V": 0.213, "largest_force_left_eV_per_angstrom": 0.086, "dopants": {"Ba": {"effective_coordination_number": 6.13, "oxygen_bond_angstrom": 2.742, "share_of_its_oxygens_on_Si": 0.55, "share_of_its_oxygens_on_Hf": 0.45}, "Tb": {"effective_coordination_number": 5.16, "oxygen_bond_angstrom": 2.284, "share_of_its_oxygens_on_Si": 0.5, "share_of_its_oxygens_on_Hf": 0.4}}, "Si_O_Si_bridges": 42, "oxygens_on_one_Si": 11, "O_O_bonds": 0}, "structure_from_the_learned_potentials": {"cell_angstrom": [10.5, 10.5, 30.0], "elements": "O O O O O O Si O Si Si Si O O O O O Si Si Si O O O O O O Si Si Si O O O Si O O O O Si O O O O Si O O O O Si Si O O Si Si O O Si O O O O O Si Si Si Si O O O Si O O O Si O O Hf O O Hf O Hf O O O Hf O Hf O O O O Hf O Hf Hf Hf Hf O O O O O O Hf O O O Hf O Hf O O O O Hf O O Hf Hf O O O Hf O O Hf O Hf O O O Hf Hf O O O Hf Hf O O O O Hf O O Ba O O Ba O Ba O O O Ba Tb O Ba O Ba O Tb", "tags": "10111001101101000101001001100010000101111001000010001111001111100101010121112212222122111221211121121122211112112222121221122112211122122111222111111111111111111", "positions_angstrom": [[9.571, 3.418, 12.56], [5.072, 6.774, 6.647], [5.766, 5.683, 9.958], [9.285, 8.88, 12.022], [3.566, 9.052, 12.032], [7.881, 7.636, 6.31], [1.552, 8.604, 6.652], [5.908, 7.994, 11.129], [4.105, 5.486, 9.947], [4.148, 9.952, 6.484], [8.577, 2.363, 11.878], [3.59, 7.042, 10.284], [2.979, 3.093, 6.554], [5.534, 2.462, 14.808], [3.766, 5.393, 8.376], [9.77, 1.144, 8.741], [4.413, 2.364, 6.785], [4.333, 7.72, 11.534], [8.202, 1.289, 9.145], [3.415, 4.354, 10.784], [1.189, 4.68, 8.136], [5.832, 3.13, 6.477], [4.646, 0.794, 12.911], [2.469, 7.542, 7.516], [9.342, 5.638, 5.588], [7.342, 10.418, 15.847], [4.877, 0.978, 14.482], [9.357, 4.074, 6.035], [6.7, 7.83, 8.501], [0.802, 9.751, 7.516], [0.468, 6.75, 10.271], [0.252, 5.694, 8.997], [4.373, 0.968, 5.937], [9.897, 6.681, 7.996], [2.63, 5.498, 6.054], [8.087, 10.335, 9.942], [3.447, 0.871, 8.938], [7.622, 3.943, 14.996], [1.992, 0.633, 12.474], [8.126, 6.733, 10.529], [0.328, 9.96, 10.157], [7.42, 2.819, 6.757], [1.883, 1.278, 8.755], [5.753, 4.528, 13.128], [0.444, 3.66, 5.947], [4.423, 2.023, 8.374], [1.805, 4.212, 6.679], [0.62, 0.262, 8.755], [7.227, 2.332, 12.81], [3.784, 10.035, 8.077], [9.432, 7.019, 6.456], [6.34, 7.835, 6.924], [6.032, 10.385, 14.919], [9.807, 4.75, 9.98], [6.644, 7.05, 9.956], [5.579, 6.525, 14.828], [8.34, 2.939, 5.349], [7.462, 1.465, 7.69], [4.142, 6.661, 12.728], [3.761, 0.687, 10.489], [6.592, 3.373, 13.87], [9.37, 10.074, 10.996], [4.71, 5.6, 13.853], [3.541, 6.37, 7.102], [8.438, 3.956, 7.433], [8.03, 2.444, 10.289], [2.795, 9.296, 5.779], [9.56, 6.084, 10.979], [5.598, 9.187, 6.359], [9.42, 0.964, 11.872], [0.24, 7.899, 5.913], [3.422, 0.193, 12.007], [7.771, 3.107, 22.633], [5.24, 4.581, 17.439], [2.321, 6.563, 20.287], [9.191, 6.21, 18.723], [7.77, 10.108, 22.633], [3.932, 1.354, 23.13], [3.66, 4.817, 20.999], [1.267, 6.603, 24.225], [7.815, 1.356, 24.59], [10.299, 6.605, 22.831], [10.298, 3.104, 22.833], [7.968, 3.258, 20.464], [2.562, 4.853, 24.601], [1.267, 3.103, 24.226], [1.216, 0.532, 17.502], [6.89, 8.035, 19.66], [9.126, 10.276, 18.826], [7.814, 4.855, 24.588], [6.522, 3.102, 24.22], [3.789, 8.495, 20.986], [9.184, 4.854, 23.117], [2.204, 3.15, 20.523], [5.002, 4.753, 19.385], [2.214, 10.004, 20.627], [0.121, 1.353, 24.646], [1.161, 4.896, 20.492], [0.257, 4.406, 16.452], [5.375, 1.352, 24.651], [7.873, 1.246, 16.444], [4.639, 8.891, 17.371], [1.268, 10.102, 24.226], [0.12, 4.854, 24.647], [2.521, 6.607, 22.644], [6.732, 5.127, 20.263], [0.138, 4.808, 18.389], [9.096, 4.809, 21.044], [7.978, 9.948, 20.388], [10.297, 10.103, 22.834], [3.417, 10.259, 19.02], [3.598, 1.391, 21.038], [5.045, 10.103, 22.838], [6.521, 6.602, 24.219], [2.562, 1.356, 24.602], [5.374, 8.352, 24.651], [5.0, 8.608, 19.304], [9.185, 1.354, 23.118], [1.016, 1.163, 20.421], [2.52, 3.108, 22.642], [7.772, 6.607, 22.632], [8.182, 6.584, 20.38], [9.744, 6.048, 12.542], [2.562, 8.356, 24.599], [3.934, 8.353, 23.128], [9.039, 8.351, 21.033], [3.01, 10.132, 16.881], [5.374, 4.853, 24.65], [7.814, 8.355, 24.587], [9.016, 3.076, 18.712], [4.79, 1.408, 19.309], [10.393, 1.369, 18.757], [0.12, 8.352, 24.648], [5.046, 3.103, 22.838], [2.081, 8.713, 16.025], [6.522, 10.102, 24.22], [9.185, 8.353, 23.117], [1.315, 8.326, 20.162], [6.285, 2.807, 19.401], [4.981, 1.496, 17.366], [5.046, 6.602, 22.836], [3.932, 4.853, 23.129], [2.52, 10.109, 22.643], [3.649, 3.158, 19.111], [0.987, 8.212, 13.12], [3.456, 4.879, 14.566], [8.124, 9.091, 15.839], [1.445, 2.924, 11.307], [9.766, 6.876, 14.999], [2.829, 3.194, 16.44], [4.202, 6.658, 19.193], [8.698, 1.379, 20.921], [3.496, 0.777, 15.277], [7.604, 7.657, 13.681], [9.685, 4.849, 14.539], [1.137, 3.042, 18.716], [10.214, 8.22, 17.185], [1.638, 6.17, 18.361], [3.637, 6.673, 16.524], [6.055, 10.413, 19.868], [6.685, 3.005, 17.001]]}, "structure_after_r2SCAN": {"cell_angstrom": [10.5, 10.5, 30.0], "elements": "O O O O O O Si O Si Si Si O O O O O Si Si Si O O O O O O Si Si Si O O O Si O O O O Si O O O O Si O O O O Si Si O O Si Si O O Si O O O O O Si Si Si Si O O O Si O O O Si O O Hf O O Hf O Hf O O O Hf O Hf O O O O Hf O Hf Hf Hf Hf O O O O O O Hf O O O Hf O Hf O O O O Hf O O Hf Hf O O O Hf O O Hf O Hf O O O Hf Hf O O O Hf Hf O O O O Hf O O Ba O O Ba O Ba O O O Ba Tb O Ba O Ba O Tb", "tags": "10111001101101000101001001100010000101111001000010001111001111100101010121112212222122111221211121121122211112112222121221122112211122122111222111111111111111111", "positions_angstrom": [[9.602, 3.489, 12.501], [5.072, 6.774, 6.647], [5.792, 5.705, 9.958], [9.298, 8.966, 12.07], [3.597, 9.075, 12.041], [7.881, 7.636, 6.31], [1.552, 8.604, 6.652], [5.934, 8.032, 11.112], [4.131, 5.522, 9.941], [4.148, 9.952, 6.484], [8.625, 2.415, 11.825], [3.631, 7.09, 10.246], [2.979, 3.093, 6.554], [5.593, 2.498, 14.747], [3.766, 5.393, 8.376], [9.77, 1.144, 8.741], [4.413, 2.364, 6.785], [4.359, 7.754, 11.511], [8.202, 1.289, 9.145], [3.429, 4.409, 10.791], [1.189, 4.68, 8.136], [5.832, 3.13, 6.477], [4.717, 0.812, 12.857], [2.469, 7.542, 7.516], [9.342, 5.638, 5.588], [7.336, 10.401, 15.881], [4.944, 1.013, 14.429], [9.357, 4.074, 6.035], [6.7, 7.83, 8.501], [0.802, 9.751, 7.516], [0.499, 6.761, 10.246], [0.252, 5.694, 8.997], [4.373, 0.968, 5.937], [9.897, 6.681, 7.996], [2.63, 5.498, 6.054], [8.094, 10.353, 9.968], [3.447, 0.871, 8.938], [7.665, 3.99, 14.924], [2.037, 0.666, 12.496], [8.155, 6.785, 10.53], [0.341, 9.947, 10.147], [7.42, 2.819, 6.757], [1.883, 1.278, 8.755], [5.791, 4.52, 13.029], [0.444, 3.66, 5.947], [4.423, 2.023, 8.374], [1.805, 4.212, 6.679], [0.62, 0.262, 8.755], [7.297, 2.333, 12.778], [3.784, 10.035, 8.077], [9.432, 7.019, 6.456], [6.34, 7.835, 6.924], [6.085, 10.416, 14.872], [9.798, 4.778, 9.986], [6.667, 7.073, 9.96], [5.625, 6.465, 14.775], [8.34, 2.939, 5.349], [7.462, 1.465, 7.69], [4.19, 6.679, 12.686], [3.765, 0.687, 10.482], [6.646, 3.397, 13.8], [9.401, 10.118, 11.0], [4.748, 5.577, 13.773], [3.541, 6.37, 7.102], [8.438, 3.956, 7.433], [8.034, 2.474, 10.256], [2.795, 9.296, 5.779], [9.589, 6.131, 10.973], [5.598, 9.187, 6.359], [9.52, 1.05, 11.797], [0.24, 7.899, 5.913], [3.455, 0.213, 12.008], [7.784, 3.159, 22.522], [5.235, 4.613, 17.344], [2.37, 6.619, 20.182], [9.224, 6.267, 18.62], [7.784, 10.16, 22.523], [3.945, 1.406, 23.02], [3.688, 4.862, 20.893], [1.28, 6.655, 24.115], [7.828, 1.408, 24.48], [10.312, 6.657, 22.721], [10.311, 3.156, 22.723], [7.989, 3.316, 20.352], [2.575, 4.905, 24.491], [1.28, 3.155, 24.115], [1.248, 0.578, 17.426], [6.917, 8.084, 19.558], [9.171, 10.306, 18.743], [7.827, 4.907, 24.478], [6.535, 3.154, 24.109], [3.82, 8.549, 20.876], [9.198, 4.906, 23.007], [2.223, 3.185, 20.418], [5.021, 4.786, 19.284], [2.247, 10.054, 20.521], [0.134, 1.405, 24.535], [1.204, 4.952, 20.381], [0.325, 4.454, 16.388], [5.388, 1.404, 24.541], [7.921, 1.232, 16.421], [4.66, 8.928, 17.26], [1.281, 10.154, 24.115], [0.133, 4.906, 24.537], [2.534, 6.658, 22.534], [6.769, 5.18, 20.124], [0.181, 4.876, 18.323], [9.124, 4.857, 20.926], [8.001, 9.994, 20.288], [10.31, 10.155, 22.724], [3.449, 10.303, 18.906], [3.622, 1.433, 20.931], [5.058, 10.155, 22.728], [6.534, 6.654, 24.108], [2.575, 1.408, 24.492], [5.387, 8.404, 24.54], [5.035, 8.656, 19.193], [9.198, 1.406, 23.008], [1.04, 1.199, 20.316], [2.533, 3.16, 22.532], [7.785, 6.659, 22.522], [8.205, 6.638, 20.27], [9.776, 6.126, 12.533], [2.575, 8.407, 24.489], [3.947, 8.405, 23.018], [9.061, 8.399, 20.926], [3.032, 10.162, 16.779], [5.387, 4.905, 24.54], [7.827, 8.406, 24.477], [9.012, 3.126, 18.592], [4.815, 1.447, 19.206], [10.403, 1.419, 18.661], [0.133, 8.404, 24.537], [5.058, 3.155, 22.728], [2.112, 8.754, 15.905], [6.535, 10.154, 24.11], [9.198, 8.405, 23.007], [1.355, 8.377, 20.054], [6.285, 2.858, 19.33], [5.035, 1.535, 17.27], [5.059, 6.654, 22.726], [3.945, 4.905, 23.019], [2.533, 10.161, 22.533], [3.659, 3.191, 19.004], [0.997, 8.29, 13.216], [3.473, 4.863, 14.455], [8.035, 9.03, 15.944], [1.485, 2.949, 11.307], [9.833, 6.962, 14.977], [2.835, 3.21, 16.352], [4.243, 6.706, 19.091], [8.73, 1.432, 20.809], [3.55, 0.81, 15.2], [7.613, 7.708, 13.68], [9.733, 4.916, 14.508], [1.141, 3.088, 18.634], [10.259, 8.281, 17.168], [1.673, 6.237, 18.261], [3.676, 6.697, 16.424], [6.088, 10.461, 19.75], [6.73, 3.046, 16.923]]}, "notes_on_the_results": {"known_limit": "Where our DFT code holds a lanthanide's 4f shell in the core, it uses pslibrary's PAW files with an added f projector. That projector was set by agreement with VASP, so a repeat in VASP isn't wholly independent. "}, "run_times": ["melt and quench of 2 cells with the learned potential PET-MAD, 64 runs (161 atoms): 2,252 to 5,806 s each on 4 vCPUs (AMD EPYC, Intel Xeon).", "r²SCAN relaxation in our DFT code, 127 runs (161 atoms): 147 to 1,047 s each on 16 vCPUs (AMD EPYC, Intel Xeon).", "HSE06 single point in our DFT code, 4 runs (161 atoms): 501 to 868 s each on 16 vCPUs (AMD EPYC, Intel Xeon)."]}